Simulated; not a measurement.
{"formula": "Ag6In", "space_group": "R-3", "property": "relaxed structure and formation energy", "method": {"name": "r²SCAN", "program": "dft", "known_error": "On alloys and other crystals with few anions or none in our tests, it missed measured formation enthalpies by 0.05 eV per atom and volumes by 1.5% on average. Its competing phases and elements may have used any of our builds. Put on one zero, their energies agreed within 0.13 meV per atom in nine of ten, but about one magnetic run in fifty ended in another state."}, "notes": ["A learned potential took the relaxation's first steps, and DFT finished it. No distortion of lower symmetry was looked for, except any that an order of spins or orbitals brings, so the crystal may be unstable against one.", "The hull is built from a list of measured and predicted phases of these elements, in the same method. Most of those were relaxed by a learned potential and then loosely by DFT, which in a few left the potential's cell as it was.", "In our tests the cohesive energies of 22 transition metals missed by 0.4 eV per atom on average, and a compound carries its elements' errors in proportion.", "The states at the Fermi level are averaged over about 0.1 eV.", "The formation energy is relative to fcc Ag and tetragonal In.", "Our list of phases has no other structure of this formula, so none was compared."], "caution": "Some of these results are doubtful; see the notes after them.", "values": {"formation_energy_eV_per_atom": 0.015, "energy_above_hull_meV_per_atom": 50, "cohesive_energy_eV_per_atom": 2.79, "band_gap_eV": 0.0, "states_at_fermi_level_per_eV_per_atom": 0.29, "unenhanced_sommerfeld_coefficient_mJ_per_K2_per_mol_of_atoms": 0.68, "density_g_per_cm3": 10.0, "volume_Å3_per_atom": 18.08, "magnetic_order": "none", "dimensions_of_bonding": 3, "is_polar": false, "nearest_neighbours_Å": {"Ag–Ag": 2.82, "In–In": 2.89}, "neighbours": {"Ag": "10 Ag at 2.82 to 3.28 Å and 2 In at 2.91 and 3.31 Å", "In": "2 In at 2.89 Å and 12 Ag (6 at 2.91 and 6 at 3.31 Å)"}, "lowest_mixture_of_other_formulas": [{"formula": "Ag7In", "space_group": "Fm-3m", "share_of_atoms": 0.571, "formation_energy_eV_per_atom": -0.032, "structure_is_from": "Alexandria"}, {"formula": "Ag5In", "space_group": "C2/m", "share_of_atoms": 0.429, "formation_energy_eV_per_atom": -0.04, "structure_is_from": "Alexandria"}], "energy_above_that_mixture_meV_per_atom": 50}, "structure": {"cell": {"a": 12.309, "c": 2.894}, "sites": [["Ag", "18f", 0.0503, 0.2422, 0.6475], ["In", "3a", 0, 0, 0]], "relaxed_in": "r²SCAN", "before_relaxation": {"source": "a calculated one from the Alexandria database", "space_group": "R-3", "cell": {"a": 12.429, "c": 2.945}, "sites": [["Ag", "18f", 0.0501, 0.2417, 0.6522], ["In", "3a", 0, 0, 0]]}}, "notes_on_the_results": {"notes": ["In a separate calculation of its elastic constants at 0 K, a strain lowered the structure's energy, so it came out mechanically unstable. These values are for it undistorted.", "The relaxed crystal is itself among the listed phases, one from Alexandria.", "No lower state came from starting with parallel spins."]}, "run_times": {"relaxation_and_ground_state": ["The learned potential PET-MAD, first guess at the structure, which DFT may not use (7 atoms): 13 s on 4 vCPUs (Intel Xeon).", "r²SCAN single point, 5 runs (7 atoms): from 7 s (270 k-points, light settings) to 19 s (864 k-points) on 4 vCPUs, summing to 70 s.", "r²SCAN relaxation (7 atoms, 350 k-points, 5 steps): 18 s on 4 vCPUs (Intel Xeon 6975P-C).", "r²SCAN single point with band energies (7 atoms, 350 k-points, bands at 354 k-points): 23 s on 4 vCPUs (Intel Xeon 6975P-C).", "Together these used 8.3 vCPU-minutes."]}}